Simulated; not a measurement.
{"formula": "Na4TlCe3S8", "space_group": "R-3m", "property": "Bader charges", "method": {"name": "r²SCAN, with Bader's analysis of the density", "program": "our DFT code", "known_error": "In our tests on over 100 crystals, our DFT code's and VASP's mean charges of an element differed by 0.01 e in the median, and by about 0.3 e at most, in perchlorates, where our DFT code's match a calculation with all the electrons."}, "notes": ["Sites are numbered by element in the order of the structure's list, and are given only where an element's atoms differ by 0.05 e or more.", "A Bader charge is not an oxidation state: in a salt it's usually smaller, and in an alloy it also counts how the atoms share the space.", "Our own script averages the atoms' charges, and gives any maximum of the density on a bond between two like atoms of a non-metal or metalloid to those atoms.", "Electrons between the atoms, as in an electride, count as an atom's unless the density has a maximum there.", "The values leave out spin–orbit coupling.", "The remaining notes are on the crystal's structure and ground state.", "r²SCAN leaves the 4f electron of trivalent Ce at the Fermi level, which can make an insulator a metal. A partly filled 4f shell has several states in r²SCAN, and a calculation can end in one that is up to 0.1 eV per atom above the lowest.", "r²SCAN can give a metal moments that are too large, or that the real one lacks, and can choose the wrong order."], "caution": "The crystal's structure or ground state is in some doubt; see the notes after the results.", "values": {"mean_charges_e": {"Na": 0.87, "Tl": 0.81, "Ce": 1.93, "S": -1.26}, "charges_of_unlike_sites_e": {"S1": -1.33, "S2": -1.23}, "mean_basin_volumes_Å3": {"Na": 9.7, "Tl": 23.1, "Ce": 19.7, "S": 33.5}}, "structure": {"cell": {"a": 8.23, "c": 19.9}, "sites": [["Na", "3a", 0, 0, 0], ["Na", "9e", 0.5, 0, 0], ["Tl", "3b", 0, 0, 0.5], ["Ce", "9d", 0.5, 0, 0.5], ["S", "6c", 0, 0, 0.2448], ["S", "18h", 0.1629, 0.8371, 0.0884]], "relaxed_in": "r²SCAN", "starting_structure": "a calculated one from the Alexandria database"}, "ground_state": {"method": "r²SCAN", "program": "our DFT code", "energy_above_hull_meV_per_atom": 37, "magnetic_order": "ferrimagnetic", "kind_of_order_is_decided_in_this_method": false}, "notes_on_the_results": {"notes": ["The remaining notes are on the crystal's structure and ground state.", "The magnetic order is undecided, since the lowest states are too close to rank with confidence.", "The magnetic order is in doubt, since the runs that ranked the orders may have filled the orbitals differently.", "The ground state's Fermi level lies about 0.3 eV below a gap of about 0.5 eV, with 2 holes between them for every 16 atoms."]}, "run_times": {"this_property": ["Our DFT code, r²SCAN single point with Bader charges (16 atoms, 8×8×8 k-mesh, spin-polarised): 8.7 min on 16 vCPUs (Intel Xeon)."]}}